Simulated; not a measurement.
{"material": "amorphous C₅₈H₄₂ at 1.526 g/cm³", "nominal_atomic_percent": {"C": 58.0, "H": 42.0}, "how_its_cells_were_made": "Learned potentials (NEPs) cooled 6 melts of about 143 atoms (starting temperature 4000 K) at 8.8 K/ps, at the stated density. Of several coolings of each, the amorphous one of lowest energy was annealed by the learned potential PET-MAD. The amorphous ones were 6 from NEP89. VASP, in r²SCAN+rVV10 without spin, then relaxed each glass's atoms at 0 K. Springs hindered gas molecules from forming while it was hot. The density is an input. So fast a quench leaves far more dangling bonds than a real film has, and the composition may really crystallise or unmix.", "cell": "Number 1 of 5. One cell's values scatter about the glass's.", "atoms_in_the_cell": {"C": 83, "H": 60}, "structure": {"method": "A learned potential's quench, last relaxed in r²SCAN+rVV10 by our DFT code.", "cubic_cell_side_angstrom": 10.479, "positions_angstrom": {"C": [[1.7, 6.55, 4.45], [7.63, 0.12, 4.36], [3.97, 3.46, 2.5], [6.85, 6.6, 8.27], [0.91, 0.38, 3.58], [7.3, 10.29, 5.82], [9.04, 0.64, 4.17], [10.02, 10.44, 3.46], [2.87, 2.06, 0.55], [4.63, 4.49, 6.04], [4.29, 3.22, 5.71], [1.25, 1.43, 4.48], [3.93, 2.16, 9.92], [9.7, 6.27, 4.48], [5.94, 5.73, 9.06], [3.35, 7.38, 7.72], [7.44, 4.89, 0.38], [3.07, 7.99, 0.04], [0.48, 6.19, 3.83], [6.8, 8.76, 0.22], [8.79, 4.38, 8.85], [6.18, 5.0, 10.16], [2.91, 2.91, 5.54], [9.37, 1.83, 4.88], [7.4, 4.9, 1.81], [2.51, 6.6, 8.58], [4.15, 8.43, 2.35], [8.36, 2.7, 5.32], [2.99, 8.46, 1.47], [4.86, 7.13, 2.72], [7.95, 8.24, 1.06], [0.49, 5.83, 2.46], [4.65, 2.17, 3.08], [9.85, 5.12, 0.41], [2.76, 3.16, 1.59], [0.24, 2.18, 5.15], [9.58, 6.98, 5.79], [8.65, 3.67, 6.23], [3.66, 8.92, 9.61], [10.39, 1.02, 8.73], [5.07, 4.21, 0.3], [9.94, 3.83, 6.78], [3.33, 0.06, 3.25], [0.53, 5.38, 10.12], [9.64, 9.28, 2.65], [4.92, 4.49, 1.82], [4.01, 10.18, 10.1], [2.59, 1.87, 4.62], [2.38, 4.82, 6.93], [5.27, 2.74, 10.37], [0.54, 3.23, 6.1], [8.67, 4.8, 10.19], [2.41, 6.89, 9.98], [4.61, 7.4, 5.42], [8.58, 5.79, 3.84], [3.98, 9.81, 7.39], [1.59, 6.04, 0.29], [1.67, 5.99, 1.7], [3.62, 5.37, 6.49], [1.99, 10.15, 2.95], [0.61, 5.07, 8.74], [4.1, 0.6, 7.91], [9.85, 1.24, 10.14], [4.25, 6.02, 1.84], [8.61, 9.36, 1.8], [0.46, 10.1, 8.46], [3.7, 8.7, 8.21], [2.88, 6.39, 3.76], [2.87, 6.09, 2.39], [4.37, 9.6, 3.03], [8.6, 5.3, 2.52], [4.07, 0.8, 9.29], [3.59, 1.34, 3.78], [1.8, 5.49, 8.05], [4.33, 6.65, 4.12], [1.92, 9.23, 1.86], [9.98, 4.44, 8.12], [9.96, 9.0, 8.88], [3.87, 6.76, 6.59], [9.8, 5.41, 1.8], [1.93, 3.62, 6.26], [6.23, 4.6, 2.48], [0.82, 9.95, 7.0]], "H": [[9.01, 9.1, 8.34], [5.66, 4.82, 6.05], [5.51, 2.48, 3.67], [7.12, 6.12, 7.32], [9.6, 1.25, 8.0], [7.91, 3.94, 8.42], [8.57, 6.92, 6.18], [7.85, 4.3, 6.59], [10.26, 6.58, 6.54], [4.14, 4.54, 10.3], [6.26, 4.54, 3.56], [6.18, 9.43, 0.82], [6.9, 0.83, 3.95], [5.74, 2.14, 0.68], [7.14, 9.33, 9.83], [10.41, 10.08, 6.37], [8.87, 0.77, 10.26], [5.7, 7.45, 5.59], [9.84, 8.03, 5.66], [9.73, 2.3, 10.37], [5.95, 7.2, 2.71], [2.99, 1.13, 1.09], [0.72, 1.74, 8.53], [0.03, 0.81, 0.42], [1.69, 6.91, 5.47], [8.67, 7.68, 0.46], [7.35, 2.59, 4.96], [7.78, 6.84, 8.78], [1.9, 2.92, 2.22], [3.93, 9.72, 6.32], [6.27, 9.93, 5.91], [1.03, 9.22, 1.24], [7.62, 5.86, 4.35], [7.4, 0.67, 6.48], [6.34, 7.54, 8.01], [5.05, 1.55, 2.28], [1.9, 1.98, 0.06], [5.03, 2.47, 5.5], [1.37, 9.98, 9.07], [4.28, 8.42, 5.3], [4.05, 10.31, 0.69], [7.96, 9.51, 6.2], [1.25, 8.97, 6.78], [8.14, 10.33, 1.69], [6.16, 7.96, 10.35], [3.57, 2.84, 9.14], [7.58, 7.52, 1.79], [4.79, 5.66, 4.22], [10.37, 8.01, 8.66], [3.56, 3.97, 3.37], [7.51, 9.69, 3.78], [4.14, 1.45, 7.25], [1.54, 0.23, 6.7], [10.18, 8.35, 2.78], [5.3, 9.74, 3.57], [2.49, 4.07, 1.08], [4.33, 6.32, 0.81], [5.95, 2.7, 9.52], [4.91, 5.72, 8.72], [9.76, 9.05, 9.95]]}}, "density": {"method": "It's an input.", "g_per_cm3": 1.53}, "pressure": {"method": "The static pressure at that density, in r²SCAN+rVV10 by our DFT code.", "known_error": "It was within 1.5 GPa of VASP's in 19 films. It depends on the quench, and isn't a prediction of a deposited film's stress.", "gpa": 1.9}, "thermal_conductivity": {"method": "Calculated by the harmonic theory of Allen and Feldman, in r²SCAN+rVV10 without spin, by our plane-wave PAW DFT code. That relaxed the cell's atoms again at its volume, to 0.003 eV/Å, and found its force constants by perturbation theory, at 500 eV and the k-point (¼, ¼, ¼). They were interpolated to 4×4×4 wavevectors. The long-ranged forces of the Born charges are left out in this cell, where the filled and empty levels at that k-point, which may be a defect's, lie within 0.5 eV, and the levels there are smeared by 0.05 eV. A mode's diffusivity sums its couplings to the others by the heat flux, and we gave that sum's delta function a Gaussian's standard deviation of 2.5 meV, which is four spacings of the lower half of the modes. The modes have Bose–Einstein statistics, and the structure is frozen at every temperature. Anharmonicity, the long free paths of sound waves, any electrons' heat and a film's interfaces are left out.", "known_error": "It failed its check, and can read far too low. For 17 films of silicon nitride, silicon and carbon at room temperature, it gave a median 0.7 of the measured value, and 0.4 to 1.0 for eight in ten. It told them apart no better than one constant does. Hydrogenated silicon came out at a third of the measured value, and a bulk diamond-like carbon at under a tenth. Three carbon films read 0.8 to 1.5 at room temperature, and 0.4 to 0.9 at 100 K.", "at_300_k_w_per_m_k": 0.761, "along_x_y_and_z_at_300_k_w_per_m_k": [0.593, 0.855, 0.834], "by_temperature_w_per_m_k": {"100 K": 0.297, "150 K": 0.439, "200 K": 0.563, "250 K": 0.67, "300 K": 0.761, "400 K": 0.903, "500 K": 1.0, "600 K": 1.08}}, "notes_on_the_results": {"remarks": ["At this density 1 of the 6 melts ended with a large hole, or with no network that runs through the cell in all three directions, and is left out.", "The cells together hold free molecules, which a real film might lose: 1 C2H6, 1 C4H8."]}, "run_times": ["r²SCAN+rVV10 relaxation, perturbation theory and Allen–Feldman sums in our DFT code (143 atoms): 664 s on 16 vCPUs (AMD EPYC)."]}